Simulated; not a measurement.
{"formula": "WMo", "space_group": "Fd-3m", "property": "phonon spectrum", "method": {"name": "harmonic phonons by finite displacements in r²SCAN", "program": "The DFT code for the forces and phonopy 4.13 for the interpolation, with our own scripts for the force constants and sums", "known_error": "In our tests on crystals that r²SCAN makes metals without moments, the entropy at 298 K was typically 2% from the measured one and at worst 13% too low (13 crystals), the highest optical frequency at Γ, without any longitudinal shift, typically 4% and at worst 14% (14), and the zone's boundary wasn't tested."}, "notes": ["The force constants are from frozen waves at 6 distinct wavevectors, on a superlattice that is at least 12 Å across.", "The electrons are smeared by 0.15 eV, which weakens any anomaly that comes from the Fermi surface.", "The sums over the modes are given whether or not the crystal survives to each temperature, and leave out anharmonicity, thermal expansion and the electrons' part.", "The k-points can move a metal's low modes far: in our tests a denser mesh raised one by half in one metal, and made a large imaginary one real in another.", "An instability that the Fermi surface causes between the calculated wavevectors could be missed, as could a weak one to a uniform strain.", "The Debye temperature is that of a Debye spectrum with the same mean frequency, and can lie far from the usual one, which rests on the sound waves.", "The dispersion's lines are in the reciprocal axes of the conventional cell, and run from Γ up to the wave that doubles the primitive cell. A point with * is interpolated, which is least sure for the lowest branches, and can make a real mode imaginary.", "The values leave out spin–orbit coupling."], "structure": {"origin_choice": 2, "cell": {"a": 6.32}, "sites": [["W", "8a", 0.125, 0.125, 0.125], ["Mo", "8b", 0.375, 0.375, 0.375]], "relaxed_in": "r²SCAN", "starting_structure": "an ordered model of a disordered alloy, made by putting other elements into a structure from the Materials Project or the Crystallography Open Database and relaxing it with the learned potential PET-OMat"}, "values": {"has_imaginary_modes": false, "highest_frequency_cm-1": 257, "optical_frequencies_at_gamma_cm-1": [173, 173, 173, 207, 207, 207, 218, 218, 218], "frequencies_at_zone_boundary_cm-1": {"L": [127, 127, 157, 157, 171, 171, 208, 208, 221, 229, 241, 241], "X": [133, 133, 140, 140, 141, 141, 193, 193, 237, 237, 257, 257]}, "dispersion_cm-1": {"(ζ, 0, 0)": {"ζ = 0": [0, 0, 0, 173, 173, 173, 207, 207, 207, 218, 218, 218], "ζ = 1/4*": [40, 40, 78, 171, 171, 180, 204, 204, 209, 221, 221, 226], "ζ = 1/2": [77, 77, 138, 165, 165, 180, 198, 198, 206, 233, 233, 242], "ζ = 3/4*": [111, 111, 152, 155, 155, 158, 194, 194, 214, 248, 249, 249], "ζ = 1": [133, 133, 140, 140, 141, 141, 193, 193, 237, 237, 257, 257]}, "(ζ, ζ, 0)": {"ζ = 0": [0, 0, 0, 173, 173, 173, 207, 207, 207, 218, 218, 218], "ζ = 1/4*": [54, 61, 103, 168, 174, 180, 202, 206, 208, 223, 226, 227], "ζ = 1/2": [106, 114, 151, 161, 161, 175, 197, 203, 215, 233, 233, 241], "ζ = 3/4*": [136, 138, 144, 147, 152, 155, 187, 205, 231, 235, 243, 251], "ζ = 1": [133, 133, 140, 140, 141, 141, 193, 193, 237, 237, 257, 257]}, "(ζ, ζ, ζ)": {"ζ = 0": [0, 0, 0, 173, 173, 173, 207, 207, 207, 218, 218, 218], "ζ = 1/8*": [37, 37, 66, 173, 175, 175, 206, 207, 207, 221, 222, 222], "ζ = 1/4*": [73, 73, 120, 172, 175, 175, 205, 205, 208, 224, 230, 230], "ζ = 3/8*": [107, 107, 156, 166, 166, 173, 206, 206, 216, 227, 238, 238], "ζ = 1/2": [127, 127, 157, 157, 171, 171, 208, 208, 221, 229, 241, 241]}}, "density_of_states": {"bin_width_cm-1": 20, "percent_of_modes": [0, 0, 1, 1, 2, 4, 9, 17, 15, 9, 14, 16, 12]}, "mean_frequency_cm-1": 182, "mean_frequency_by_element_cm-1": {"W": 156, "Mo": 208}, "debye_temperature_of_the_mean_frequency_K": 349, "widest_gap_cm-1": 0, "zero_point_energy_meV_per_atom": 33.9, "vibrational_free_energy_meV_per_atom": {"50 K": 34, "100 K": 31, "200 K": 16, "298 K": -10, "600 K": -134, "1000 K": -356}, "vibrational_entropy_J_per_K_mol_atoms": {"50 K": 1.6, "100 K": 8.2, "200 K": 21.0, "298 K": 30.0, "600 K": 46.8, "1000 K": 59.4}, "isochoric_heat_capacity_J_per_K_mol_atoms": {"50 K": 4.7, "100 K": 14.6, "200 K": 21.5, "298 K": 23.3, "600 K": 24.5, "1000 K": 24.8}, "isochoric_specific_heat_at_298_K_J_per_g_K": 0.167, "mean_on_site_force_constant_N_per_m": {"W": 279, "Mo": 254}, "rms_displacement_along_one_axis_at_298_K_Å": {"W": 0.048, "Mo": 0.05}, "rms_displacement_along_one_axis_at_0_K_Å": {"W": 0.025, "Mo": 0.03}}, "ground_state": {"method": "r²SCAN", "program": "dft", "energy_above_hull_meV_per_atom": 7, "magnetic_order": "none"}, "notes_on_the_results": {"notes": ["The zone's boundary is listed only where a wave doubles the cell. The softest mode there has 95% of its kinetic energy on W, and moves the atoms mostly across the wavevector. W moves furthest.", "The spectrum has no gap wider than 6 cm⁻¹.", "The remaining notes are on the crystal's structure and ground state.", "The crystal lies 7 meV per atom above another structure of this formula, one from OQMD in space group Pm-3m."]}, "run_times": {"this_property": ["r²SCAN single point (4 atoms, 3,456 k-points): 8 s on 4 vCPUs (AMD EPYC).", "r²SCAN single point, 9 runs: from 22 s (4 atoms, 3,456 k-points) to 1.7 min (16 atoms, 864 k-points) on 16 vCPUs (AMD EPYC), summing to 9.6 min.", "phonopy, phonon spectrum and thermal properties from given force constants (4 atoms): 1 s on 4 vCPUs (Intel Xeon).", "phonopy, phonon density of states from given force constants (4 atoms): 2 s on 4 vCPUs (Intel Xeon).", "phonopy, phonon dispersion from given force constants (4 atoms): 2 s on 4 vCPUs (Intel Xeon).", "Together these used 2.6 vCPU-hours."]}}